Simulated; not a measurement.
{"property": "XPS core-level shifts at a defect", "host": "β-Ga₂O₃", "formula": "Ga2O3", "space_group": "C2/m", "defect": "Ca on a site of Ga next to a vacancy of O", "symbol": "Ca_Ga–v_O(+1)", "charge": 1, "series": ["Core-level shifts of Ca in β-Ga₂O₃", "Core-level shifts of the host's atoms around a guest on a site of Ga next to a vacancy of O in β-Ga₂O₃"], "method": "Every value is calculated by DFT, and not measured, in the plane-wave PAW program VASP 6.6.1. The cell has 170 sites, on a lattice from r²SCAN in our DFT code, with one mean-value k-point, a cutoff of 410 eV, a finer grid for the density than usual and the PAW files Ca_sv, Ga_d_GW and O. The start is the lowest state of this charge in an earlier search of many sites, shapes and spins, in r²SCAN and HSE06. Its relaxation is in the meta-GGA r²SCAN, as a closed shell. That state's bonds, charges and core levels are used to choose at most three atoms, within 5.5 Å of the defect. On that structure, r²SCAN, the screened hybrid HSE06 and the GGA PBEsol give each one's binding energy as the difference of two total energies (ΔSCF), without and with a whole core hole. Its electron leaves the cell, the valence electrons relax, and the atoms and the other core electrons are held. The hole has no spin, and there is no spin–orbit coupling. Such an energy holds a constant of the PAW file, so only its shift is given, from a reference in the same supercell. Our own code aligns each cell with the perfect one by its far atoms' core levels, and takes out the potential of a charged defect's images, as Kumagai and Oba's point charges (Phys. Rev. B 89, 195205) in the crystal's calculated static permittivity. Bader charges are from critic2, with the smooth valence density summed in the whole density's basins, so they can differ from all-electron ones. The warm-ups start from neutral atoms' density, which in a charged cell draws a harmless warning from VASP's mixer (BRMIX).", "definitions": "A positive shift is to a higher binding energy. It's that between two peaks of one sample, with one Fermi level, in the limit of few defects. A defect that moves the Fermi level also moves all the peaks together, which isn't counted. A charged defect's own potential is counted, with no screening by free carriers or by a nearby defect of the other sign. The initial-state part is from the Kohn–Sham core level in the ground state, and the screening part is the rest, which is negative where the electrons screen the hole better than at the reference. The final state is the one that an SCF with a closed shell reached, and there are no satellites, widths or intensities. Few atoms lie beside a dilute defect, so a shift doesn't show that its peak could be seen. A small v is a vacancy.", "lab_check": "This method missed its lab check, whose mark was a mean miss of 25%. On 36 shifts of a host's atom with one or two known bonds changed, r²SCAN's mean miss was 0.63 eV, or 56% of the measured shifts' mean size (59% in HSE06 and 52% in PBEsol). Of the 34 that were measured at 0.3 eV or more, it gave 33 the right sign and 1 almost no shift, but it gave the smaller shift of Si–H in silicon the wrong sign. All are lines of O, C, Si, Ge or As, so no metal's line was checked, and none was measured at a lone defect in a bulk crystal. They are of the same bond at a surface, at an interface or in a film, where its strain, screening and charge differ. Our shift was too large in 13 of the 14 where our defect was charged (mostly O–H), and too small in 15 of the 22 where it was neutral. On 6 shifts between two forms of a guest, mostly in heavily doped or implanted samples, r²SCAN's mean miss was 2.55 eV (89%), with every sign right. Most of that miss is from two shifts in SiO₂ between forms of opposite charge, which it made about 2.5 times too large.", "known_error": "In our tests in r²SCAN, a cell about twice as large moved 35 shifts at 16 charged defects by a mean 0.02 eV (1.5% of their mean size) and at most 0.08, and 12 shifts at 6 neutral ones by a mean 0.04 eV (6%) and at most 0.15, at a deep defect in silicon. A cutoff of 600 eV with harder PAW files for the light elements moved 20 shifts by a mean 0.01 eV (0.7%). Like atoms' core levels in the perfect cells differ by up to 0.04 eV, and mostly by under 0.01, so a shift of under 0.1 eV means little. Searching 61 defects again, with three times the random moves, found a lower state at 7 of their 183 stable charges (4%).", "lines": [{"line": "Ca 2p", "atom": "Ca2", "which": "the defect's own Ca", "neighbours_in_r²SCAN": "5 O at 2.15 to 2.40 Å", "Bader_charge_in_r²SCAN_e": 1.58, "against": "the line of Ca_Ga(-1) in the same crystal", "shift_eV": {"r²SCAN": 1.8, "HSE06": 1.87, "PBEsol": 1.71}, "agreement_between_methods": "The three methods agree on the sign. They span 0.16 eV, or 9% of their mean size.", "parts_in_r²SCAN_eV": {"initial_state": 1.87, "screening": -0.07}, "alignment_and_images_included_in_r²SCAN_eV": 0.55, "reference_sites_in_r²SCAN": [{"neighbours": "6 O at 2.16 to 2.32 Å", "Bader_charge_e": 1.55}]}, {"line": "Ga 2p", "atom": "Ga1", "which": "part of the defect itself, on no site of Ga's own or sharing one", "neighbours_in_r²SCAN": "5 O at 1.83 to 2.31 Å", "Bader_charge_in_r²SCAN_e": 1.92, "against": "the mean line of Ga's sites in the perfect crystal", "shift_eV": {"r²SCAN": 1.0, "HSE06": 1.03, "PBEsol": 0.91}, "agreement_between_methods": "The three methods agree on the sign. They span 0.12 eV, or 12% of their mean size.", "parts_in_r²SCAN_eV": {"initial_state": 1.11, "screening": -0.11}, "alignment_and_images_included_in_r²SCAN_eV": 0.26, "reference_sites_in_r²SCAN": [{"share": 0.5, "neighbours": "4 O at 1.84 to 1.87 Å", "Bader_charge_e": 1.91, "shift_from_the_mean_eV": 0.04}, {"share": 0.5, "neighbours": "6 O at 1.94 to 2.08 Å", "Bader_charge_e": 2.0, "shift_from_the_mean_eV": -0.04}]}, {"line": "O 1s", "atom": "O7", "which": "the O whose bonds the defect changes most, or one of several such, which is on or near a site of its own, 2.2 Å from the nearest part of the defect", "neighbours_in_r²SCAN": "2 Ga at 1.80 to 1.89 Å and 1 Ca at 2.17 Å", "Bader_charge_in_r²SCAN_e": -1.32, "against": "the line of O on the same kind of site in the perfect crystal", "shift_eV": {"r²SCAN": -0.49, "HSE06": -0.5, "PBEsol": -0.44}, "shift_from_the_mean_line_of_all_its_sites_eV": {"r²SCAN": -0.72, "HSE06": -0.74, "PBEsol": -0.66}, "agreement_between_methods": "The three methods agree on the sign. They span 0.06 eV, or 13% of their mean size.", "parts_in_r²SCAN_eV": {"initial_state": -0.59, "screening": 0.1}, "alignment_and_images_included_in_r²SCAN_eV": 0.25, "reference_sites_in_r²SCAN": [{"share": 0.33, "neighbours": "4 Ga at 1.87 to 2.08 Å", "Bader_charge_e": -1.31, "shift_from_the_mean_eV": 0.1}, {"share": 0.33, "neighbours": "3 Ga at 1.84 to 1.94 Å", "Bader_charge_e": -1.3, "shift_from_the_mean_eV": 0.12}, {"is_this_atom's": true, "share": 0.33, "neighbours": "3 Ga at 1.84 to 1.94 Å", "Bader_charge_e": -1.3, "shift_from_the_mean_eV": -0.22}]}], "structure_in_r²SCAN": {"shape": "One Ga lies between the sites, with 5 O at 1.83 to 2.31 Å. One Ca lies 0.35 Å from a 6-fold site of Ga, with 5 O at 2.15 to 2.40 Å. A 4-fold site of Ga is empty, 1.15 Å from the Ga and 2.96 Å from the Ca. A 3-fold site of O is empty, 2.98 Å from the Ga and 1.67 Å from the Ca. The two empty sites are 1.83 Å apart. Those two atoms are 3.94 Å apart. The empty site of Ga is of kind 1 of 2, which has 4 O at 1.84 to 1.87 Å in the perfect crystal. The empty site of O is of kind 3 of 3, which has 3 Ga at 1.84 to 1.94 Å in the perfect crystal. The site of Ga that holds Ca is of kind 2 of 2, which has 6 O at 1.94 to 2.07 Å in the perfect crystal.", "largest_force_eV_per_Å": 0.04, "triplet_above_the_closed_shell_at_this_structure_and_k_point_eV": 3.49, "nearest_and_most_shifted_atoms": {"columns": "atom, x, y and z (Å from the defect's middle), Bader charge (e), and initial-state shift (eV; Ca 2p, Ga 2p and O 1s) from its own site in the perfect crystal, or for one of the defect's own atoms from its reference", "rows": ["Ga1 -0.490 -0.309 -1.885 +1.92 +1.11", "Ca2 0.093 1.049 1.768 +1.58 +1.87", "O3 -1.056 -1.824 -1.035 -1.29 +0.48", "O4 -1.034 1.158 -0.935 -1.30 +0.72", "O5 1.306 -0.364 -2.240 -1.31 +0.39", "O6 -2.053 1.152 1.730 -1.32 -0.58", "O7 0.577 2.927 0.792 -1.32 -0.59", "O8 2.109 1.096 2.822 -1.33 -0.17", "O9 -0.473 1.036 -3.729 -1.31 +0.93", "Ga10 -0.026 -2.108 2.374 +1.92 +0.85", "O11 -2.614 -0.358 -2.783 -1.33 +0.55", "O12 -0.081 -0.527 3.497 -1.31 +0.21", "O13 -0.079 2.738 3.463 -1.31 -0.28", "O14 -0.474 -1.815 -3.797 -1.31 +0.72", "Ga15 -1.561 -0.388 -4.340 +1.87 +0.75", "O16 1.929 -1.886 2.735 -1.31 +0.42", "O17 -1.817 -1.858 1.734 -1.29 +0.59"]}, "references": {"Ca_Ga(-1)": "One Ca lies on a 6-fold site of Ga, with 6 O at 2.16 to 2.32 Å. The site of Ga that holds Ca is of kind 2 of 2, which has 6 O at 1.94 to 2.07 Å in the perfect crystal."}, "primitive_cell_Å": ["0.0000 3.0398 0.0000", "-1.3888 0.0000 5.6410", "6.1283 -1.5199 0.0022"], "supercell_matrix": [[-2, -2, -1], [-4, 1, 0], [1, -1, -2]], "nearest_image_Å": 12.6}, "run_times": ["r²SCAN relaxation in VASP, with core levels and a triplet's single point, 2 runs (169 to 170 atoms): 2,257 to 2,406 s each on 16 vCPUs (AMD EPYC).", "r²SCAN relaxation of the perfect cell in VASP, with core levels (170 atoms): 1,010 s on 16 vCPUs (AMD EPYC).", "r²SCAN single point in VASP, and its Bader charges in critic2, 3 runs (169 to 170 atoms): 614 to 747 s each on 16 vCPUs (AMD EPYC).", "r²SCAN single points without a core hole and with each, in VASP, from a semilocal warm-up, 4 runs (169 to 170 atoms): 704 to 2,180 s each on 16 vCPUs (AMD EPYC).", "HSE06 single point without a core hole, in VASP, from a semilocal warm-up, 3 runs (169 to 170 atoms): 2,408 to 3,384 s each on 16 vCPUs (AMD EPYC).", "HSE06 single point with a core hole, in VASP, from a semilocal warm-up, 9 runs (169 to 170 atoms): 1,899 to 3,524 s each on 16 vCPUs (AMD EPYC, Intel Xeon).", "PBEsol single points without a core hole and with each, in VASP, from a semilocal warm-up, 4 runs (169 to 170 atoms): 655 to 853 s each on 16 vCPUs (AMD EPYC, Intel Xeon).", "PBEsol single point without a core hole, in VASP, from a semilocal warm-up (170 atoms): 371 s on 16 vCPUs (AMD EPYC)."]}